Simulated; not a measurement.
{"formula": "LaYCu2Ge2", "space_group": "P-3m1", "property": "plasma frequency and Fermi velocity", "method": {"name": "r²SCAN", "program": "The DFT code and BoltzTraP2 26.3.1", "known_error": "In our tests on 28 metals, its plasma frequencies missed the measured ones by 13% in the median and were mostly too high, most of all in the magnets Fe and FeSn, at 1.7 and 2.6 times the measured."}, "notes": ["BoltzTraP2 interpolated the bands from 564 irreducible k-points. The sums over the Fermi surface are at 300 K, without spin–orbit coupling. The plasma frequency is Drude's, unscreened. All electrons are taken to have one mean free path λ, which isn't calculated. Correlations that make electrons heavier are left out."], "values": {"plasma_frequency_eV": 2.34, "rms_fermi_velocity_1e5_m_per_s": 3.99, "resistivity_times_mean_free_path_1e-16_ohm_m2": 41.2, "lowest_plasma_frequency_eV": 1.59, "highest_plasma_frequency_eV": 2.63, "resistivity_times_mean_free_path_along_best_axis_1e-16_ohm_m2": 34.8, "resistivity_times_mean_free_path_along_worst_axis_1e-16_ohm_m2": 65.0}, "structure": {"cell": {"a": 4.245, "c": 7.882}, "sites": [["La", "1a", 0, 0, 0], ["Y", "1b", 0, 0, 0.5], ["Cu", "2d", "1/3", "2/3", 0.2737], ["Ge", "2d", "1/3", "2/3", 0.7367]], "relaxed_in": "r²SCAN", "starting_structure": "a calculated one from the Alexandria database"}, "ground_state": {"method": "r²SCAN", "program": "dft", "energy_above_hull_meV_per_atom": 0, "magnetic_order": "none"}, "notes_on_the_results": {"notes": ["The plasma frequency is 2.63 eV in the ab plane and 1.59 along c, with a root mean square of 2.34. On their own k-mesh, these sums have 0.27 states per eV and atom at the Fermi level.", "The resistivity times λ is 34.8 × 10⁻¹⁶ Ω m² in the ab plane and 65.0 along c, with a harmonic mean of 41.2."]}, "run_times": {"this_property": ["r²SCAN single point with band energies, 2 runs (6 atoms, 405 k-points): 11 s (bands at 84 k-points) and 23 s (bands at 202 k-points) on 4 vCPUs (AMD EPYC).", "r²SCAN single point with band energies, 3 runs (6 atoms, 405 k-points): from 10 s (bands at 320 k-points) to 12 s (bands at 564 k-points) on 16 vCPUs (AMD EPYC), summing to 34 s.", "BoltzTraP2, band interpolation and Boltzmann transport, 3 runs (6 atoms, 6 bands): from 4 s (84 irreducible k-points) to 5 s (564 irreducible k-points) on 4 vCPUs (Intel Xeon), summing to 13 s.", "Together these used 12 vCPU-minutes."]}}